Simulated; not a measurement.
{"formula": "MnCoSn4", "space_group": "I422", "property": "orbital make-up of the electronic states", "method": {"name": "r²SCAN, with Löwdin's projections of the states", "program": "our DFT code", "known_error": "In our tests on 61 crystals, our DFT code and VASP agreed within 0.05 eV on a centre and 1 point on a share nine times in ten, but another choice of orbitals often changes a share by 10 to 60% of itself, and typically moves a centre by 0.1 eV, or by 0.3 for an early metal's d and 0.7 for a metal's p."}, "notes": ["Our DFT code projects the states on free atoms' orbitals, made orthogonal by Löwdin's method, and our own script averages over energy, so counts and shares are approximate.", "A shell's centre is the mean energy of the middle 80% of its filled states, over all its element's atoms, and its marks are the means around their 10% and 90% points. Its count includes its share of the bonds, so a formally empty shell has one too.", "Energies are from the Fermi level, and states are counted down to −12 eV, or −17 for Sn 5s and Sn 5p. A shell may have gaps between its marks, so its centre is a mean and needn't be a level. Weight in a distant band can pull a mark far out, and the centre too.", "Densities of states are of both spins, and are converged to about 5%, except beside narrow peaks and in dips. Those at the Fermi level are averaged over about 0.1 eV, so beside a steep edge they take in its tail.", "The rest of the states lies in shells that aren't named, such as most elements' outer s, or in no orbital, as between the atoms. Most metals' empty p shells aren't projected on, so their neighbours' counts and shares take in part of that weight.", "These states are calculated without spin–orbit coupling, which would split Sn 5p.", "The remaining notes are on the crystal's structure and ground state.", "r²SCAN puts the magnetic metals Cr, Fe and Co too low in energy beside many of their compounds, so one that has been made can seem unstable, most of all where that element is among its competing phases. r²SCAN puts grey tin, the reference for Sn, about 0.1 eV per atom too far below white tin, the metal (against the real difference in Mehl et al., arXiv:2010.07168). So a metal's formation energy can be about 0.1 eV too high for each Sn atom, as our fit to measured intermetallics also finds, with a wide scatter. That changes its energy above the hull only where elemental Sn is a competing phase.", "r²SCAN can give a metal moments that are too large, or that the real one lacks, and can choose the wrong order."], "structure": {"cell": {"a": 6.593, "c": 5.366}, "sites": [["Mn", "2a", 0, 0, 0], ["Co", "2b", 0, 0, 0.5], ["Sn", "8j", 0.3383, 0.8383, 0.25]], "relaxed_in": "r²SCAN", "starting_structure": "a calculated one from the Materials Project"}, "values": {"filled_shells": {"Mn 3d": {"electrons_per_atom": 5.8, "centre_eV": -2.79, "lower_mark_eV": -4.4, "upper_mark_eV": -0.9}, "Co 3d": {"electrons_per_atom": 7.9, "centre_eV": -2.2, "lower_mark_eV": -3.7, "upper_mark_eV": -0.8}, "Sn 5s": {"electrons_per_atom": 1.5, "centre_eV": -7.29, "lower_mark_eV": -10.7, "upper_mark_eV": -2.6}, "Sn 5p": {"electrons_per_atom": 2.6, "centre_eV": -3.8, "lower_mark_eV": -8.9, "upper_mark_eV": -0.9}}, "states_at_the_fermi_level_per_eV_per_atom": 0.26, "mean_states_per_eV_per_atom_in_ranges_from_the_fermi_level": {"−1.5 to 0 eV": 0.66, "−0.3 to 0 eV": 0.36, "0 to 0.3 eV": 0.38, "0 to 1.5 eV": 0.62}, "shares_at_the_fermi_level_percent": {"Sn 5p": 32, "Co 3d": 27, "Mn 3d": 24, "Sn 5s": 14, "the rest": 4}, "states_at_the_fermi_level_per_eV_per_atom_of_its_element": {"Mn 3d": 0.36, "Co 3d": 0.41, "Sn 5s": 0.053, "Sn 5p": 0.12}}, "ground_state": {"method": "r²SCAN", "program": "our DFT code", "energy_above_hull_meV_per_atom": 126, "magnetic_order": "antiferromagnetic"}, "repeats": [{"of": "the analysis of the shells", "report": ["Our own script projected VASP's r²SCAN states of our DFT code's structure on free atoms' orbitals, made orthogonal by Löwdin's method, so counts and shares are approximate.", "Filled states per atom, of the shells that this analysis covers, with their centre, and in brackets their mean energies around the 10% and the 90% mark: Mn 3d, 5.8 electrons at −2.80 eV (−4.45 to −0.91); Co 3d, 7.9 electrons at −2.21 eV (−3.74 to −0.84); Sn 5s, 1.5 electrons at −7.26 eV (−10.71 to −2.53); Sn 5p, 2.6 electrons at −3.84 eV (−8.93 to −0.92).", "Energies are from the Fermi level, and states are counted down to −12 eV, or −17 for Sn 5s and Sn 5p. A shell may have gaps between its marks, and a little weight in a distant band can pull either one far out."]}, {"of": "the analysis of the Fermi level", "report": ["Our own script projected VASP's r²SCAN states of our DFT code's structure on free atoms' orbitals, made orthogonal by Löwdin's method, so counts and shares are approximate.", "States at the Fermi level, per eV and per atom of each element: Mn 3d 0.358, Co 3d 0.409, Sn 5s 0.053 and Sn 5p 0.119. So the states there are 23% Mn 3d, 27% Co 3d, 14% Sn 5s, 31% Sn 5p and 5% in other orbitals.", "All the states, of both spins, per eV and atom: 0.256 at the Fermi level. Below it they average 0.357 over 0.3 eV and 0.655 over 1.5 eV, and above it 0.382 and 0.624.", "Within 1.5 eV of the Fermi level, and averaged over about 0.1 eV, that density is highest (1.07) at −1.35 eV. It is lowest (0.25) at +0.05 eV."]}], "notes_on_the_results": {"notes": ["Within 1.5 eV of the Fermi level the density of states, per eV and atom and averaged over about 0.1 eV, is highest (1.07) at −1.35 eV. Within 1.5 eV of the Fermi level it is lowest (0.25) at +0.05 eV."]}, "run_times": {"this_property": ["Our DFT code, r²SCAN single point with density of states (12 atoms, 252 k-points, 1,200-point k-mesh for the density of states, spin-polarised): 60 s on 16 vCPUs (AMD EPYC)."]}}